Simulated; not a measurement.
{"formula": "Na2Cr2TiS6", "space_group": "C2/m", "property": "phonon spectrum", "method": {"name": "harmonic phonons by finite displacements in r²SCAN", "program": "The DFT code for the forces and phonopy 4.13 for the interpolation, with our own scripts for the force constants and sums", "known_error": "In our tests of r²SCAN on magnetic insulators, mostly with a U, the highest optical frequency at Γ, without any longitudinal shift, was typically 1% from the measured one and at worst 35% (17 crystals), and the entropy, which lacks the spins' part, up to 22% too low (4)."}, "notes": ["The force constants are from frozen waves at 6 distinct wavevectors, on a superlattice that is at least 12 Å across.", "The LO–TO splitting is from Born charges and ε∞ found by perturbation theory with PBEsol+U, on the crystal as relaxed in PBEsol+U, with a U of 2.8 eV on Cr, so the longitudinal modes and the highest frequency are less sure than the rest.", "The optical frequencies at Γ are without the shift of the longitudinal modes.", "The sums over the modes are given whether or not the crystal survives to each temperature, and leave out anharmonicity, thermal expansion and the spins' part.", "An instability between the calculated wavevectors could be missed, as could a weak one to a uniform strain.", "The Debye temperature is that of a Debye spectrum with the same mean frequency, and can lie far from the usual one, which rests on the sound waves.", "The dispersion's lines are in the reciprocal axes of the conventional cell, and run from Γ up to the wave that doubles the primitive cell. A point with * is interpolated, which is least sure for the lowest branches, and can make a real mode imaginary. At ζ = 0 the longitudinal modes have their shift for that direction.", "Wavevectors q are in the reciprocal axes of the conventional cell. After ≡ comes the shortest equivalent one.", "The remaining notes are on the crystal's structure and ground state.", "r²SCAN can choose the wrong magnetic order, or give one to a crystal that really has none."], "caution": "The crystal's structure or ground state is in some doubt; see the notes after the results.", "structure": {"cell": {"a": 6.066, "b": 10.448, "c": 6.987, "beta": 106.52}, "sites": [["Na", "4g", 0, 0.1668, 0], ["Cr", "4h", 0, 0.3342, 0.5], ["Ti", "2c", 0, 0, 0.5], ["S", "4i", 0.2675, 0, 0.2967], ["S", "8j", 0.2343, 0.1683, 0.7006]], "relaxed_in": "r²SCAN", "starting_structure": "a calculated one from the Alexandria database"}, "values": {"has_imaginary_modes": false, "highest_frequency_cm-1": 386, "optical_frequencies_at_gamma_cm-1": [110, 118, 129, 150, 152, 152, 165, 167, 169, 195, 198, 216, 241, 246, 251, 258, 259, 266, 274, 282, 283, 285, 291, 299, 310, 310, 312, 316, 336, 369], "highest_longitudinal_frequency_at_gamma_cm-1": 384, "frequencies_at_zone_boundary_cm-1": {"q = (0, 0, 1/2)": [43, 47, 83, 113, 117, 120, 124, 136, 165, 165, 181, 182, 188, 210, 211, 242, 249, 250, 260, 262, 266, 275, 279, 283, 284, 292, 300, 308, 311, 313, 318, 344, 386], "q = (1/2, 1/2, 0)": [74, 86, 102, 115, 124, 124, 134, 137, 148, 164, 168, 171, 176, 186, 187, 240, 247, 249, 251, 265, 269, 270, 285, 291, 296, 300, 305, 320, 324, 333, 334, 342, 352], "q = (1/2, 1/2, 1/2)": [75, 90, 94, 116, 120, 121, 130, 137, 148, 152, 162, 167, 184, 201, 202, 242, 244, 249, 252, 264, 267, 270, 279, 292, 292, 304, 305, 324, 328, 332, 337, 337, 347], "q = (1, 0, 0) ≡ (0, 1, 0)": [77, 79, 104, 110, 118, 129, 138, 140, 144, 156, 166, 167, 178, 184, 212, 238, 240, 249, 254, 257, 275, 276, 278, 292, 296, 298, 308, 319, 320, 324, 342, 345, 362], "q = (1, 0, 1/2) ≡ (0, 1, 1/2)": [86, 92, 98, 107, 115, 130, 140, 144, 144, 144, 162, 163, 184, 197, 199, 242, 245, 251, 257, 261, 269, 274, 278, 293, 294, 296, 309, 315, 326, 332, 339, 340, 344]}, "dispersion_cm-1": {"(ζ, 0, 0)": {"ζ = 0": [0, 0, 0, 114, 118, 130, 150, 152, 152, 165, 169, 186, 195, 199, 216, 241, 246, 251, 258, 260, 266, 282, 283, 285, 291, 299, 309, 310, 312, 316, 336, 346, 372], "ζ = 1/2*": [88, 92, 108, 113, 115, 121, 128, 133, 147, 151, 169, 171, 183, 192, 195, 233, 245, 247, 256, 267, 277, 281, 284, 286, 295, 298, 300, 309, 314, 324, 339, 345, 365], "ζ = 1": [77, 79, 104, 110, 118, 129, 138, 140, 144, 156, 166, 167, 178, 184, 212, 238, 240, 249, 254, 257, 275, 276, 278, 292, 296, 298, 308, 319, 320, 324, 342, 345, 362]}, "(0, ζ, 0)": {"ζ = 0": [0, 0, 0, 110, 129, 135, 150, 152, 165, 167, 169, 180, 195, 198, 216, 241, 246, 251, 258, 259, 266, 274, 282, 285, 288, 299, 310, 310, 312, 313, 336, 357, 369], "ζ = 1/2*": [38, 62, 85, 99, 119, 129, 142, 148, 153, 157, 168, 178, 192, 192, 212, 238, 245, 251, 252, 258, 268, 276, 287, 288, 298, 298, 308, 309, 319, 327, 337, 351, 359], "ζ = 1": [77, 79, 104, 110, 118, 129, 138, 140, 144, 156, 166, 167, 178, 184, 212, 238, 240, 249, 254, 257, 275, 276, 278, 292, 296, 298, 308, 319, 320, 324, 342, 345, 362]}, "(0, 0, ζ)": {"ζ = 0": [0, 0, 0, 110, 118, 135, 150, 152, 152, 165, 167, 169, 195, 216, 229, 241, 246, 255, 258, 262, 266, 274, 282, 283, 285, 291, 299, 310, 311, 312, 316, 336, 384], "ζ = 1/4*": [30, 32, 56, 110, 113, 133, 134, 143, 162, 165, 175, 175, 193, 213, 221, 242, 247, 253, 259, 260, 267, 274, 281, 283, 284, 292, 300, 309, 310, 314, 317, 340, 385], "ζ = 1/2": [43, 47, 83, 113, 117, 120, 124, 136, 165, 165, 181, 182, 188, 210, 211, 242, 249, 250, 260, 262, 266, 275, 279, 283, 284, 292, 300, 308, 311, 313, 318, 344, 386]}}, "density_of_states": {"bin_width_cm-1": 20, "percent_of_modes": [0, 0, 1, 3, 3, 7, 8, 8, 6, 6, 3, 2, 11, 8, 11, 9, 7, 5, 1, 0]}, "mean_frequency_cm-1": 223, "mean_frequency_by_element_cm-1": {"Na": 157, "Cr": 221, "Ti": 181, "S": 253}, "debye_temperature_of_the_mean_frequency_K": 428, "widest_gap_cm-1": 0, "zero_point_energy_meV_per_atom": 41.5, "vibrational_free_energy_meV_per_atom": {"50 K": 41, "100 K": 39, "200 K": 26, "298 K": 3, "600 K": -110, "1000 K": -317}, "vibrational_entropy_J_per_K_mol_atoms": {"50 K": 1.7, "100 K": 7.1, "200 K": 18.3, "298 K": 26.8, "600 K": 43.3, "1000 K": 55.8}, "isochoric_heat_capacity_J_per_K_mol_atoms": {"50 K": 4.1, "100 K": 11.9, "200 K": 19.9, "298 K": 22.4, "600 K": 24.3, "1000 K": 24.7}, "isochoric_specific_heat_at_298_K_J_per_g_K": 0.632, "mean_on_site_force_constant_N_per_m": {"Na": 36, "Cr": 174, "Ti": 120, "S": 131}, "rms_displacement_along_one_axis_at_298_K_Å": {"Na": 0.135, "Cr": 0.086, "Ti": 0.109, "S": 0.091}, "rms_displacement_along_one_axis_at_0_K_Å": {"Na": 0.072, "Cr": 0.044, "Ti": 0.052, "S": 0.05}, "rms_displacement_by_axis_at_298_K_Å": {"Na": {"a": 0.142, "b": 0.142, "c": 0.122}, "Cr": {"a": 0.078, "b": 0.082, "c": 0.096}, "Ti": {"a": 0.111, "b": 0.11, "c": 0.108}, "S": {"a": 0.087, "b": 0.088, "c": 0.097}}}, "ground_state": {"method": "r²SCAN", "program": "dft", "energy_above_hull_meV_per_atom": 0, "magnetic_order": "antiferromagnetic"}, "notes_on_the_results": {"notes": ["The zone's boundary is listed only where a wave doubles the cell. The softest mode there has 49% of its kinetic energy on S, 27% on Cr and 24% on Ti, and moves the atoms mostly along a. Ti moves furthest.", "The spectrum has no gap wider than 6 cm⁻¹.", "The forces are those of its calculated antiferromagnetic order at 0 K.", "The remaining notes are on the crystal's structure and ground state.", "Without a U, the gap in r²SCAN of a compound with moments on an open d shell can be several times too narrow."]}, "run_times": {"this_property": ["r²SCAN single point, 90 runs (spin-polarised): from 17 s (22 atoms, 64 k-points) to 2.7 min (44 atoms, 32 k-points) on 16 vCPUs, summing to 2.1 h.", "PBEsol+U single point (22 atoms, 30 k-points, spin-polarised): 31 s on 4 vCPUs (Intel Xeon).", "PBEsol+U single point, 2 runs (22 atoms, spin-polarised): 10 s (96 k-points) and 14 s (90 k-points) on 16 vCPUs.", "PBEsol+U relaxation (22 atoms, 54 k-points, spin-polarised, 5 steps): 27 s on 16 vCPUs (Intel Xeon).", "PBEsol+U single point with band energies, 3 runs (22 atoms, 90 k-points, spin-polarised): from 24 s (bands at 15 k-points) to 51 s (bands at 105 k-points) on 16 vCPUs (Intel Xeon), summing to 1.7 min.", "PBEsol+U DFPT permittivity and Born charges with their ground state (22 atoms, 60 k-points, further k-points of its own for the field's response, spin-polarised): 7.7 min on 16 vCPUs (Intel Xeon).", "phonopy, phonon spectrum and thermal properties from given force constants (11 atoms): 4 s on 4 vCPUs (AMD EPYC).", "phonopy, phonon density of states from given force constants (11 atoms): 2 s on 4 vCPUs (AMD EPYC).", "phonopy, phonon dispersion from given force constants (11 atoms): 2 s on 4 vCPUs (AMD EPYC).", "Together these used 36 vCPU-hours."]}}